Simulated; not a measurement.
{"formula": "La4Cu6MnS10", "space_group": "P-1", "property": "relaxed structure and ground state", "method": {"name": "revPBE", "program": "dft", "in_general": "The crystal is relaxed with density functional theory in a plane-wave PAW code, using revPBE, a GGA functional, with spin. DFT starts from a learned potential's guess (PET-MAD or PET-OMat) where that lies near the starting structure, and from the starting structure too where the guess goes far. A few collinear magnetic orders are tried wherever a moment survives, and the relaxation keeps the starting symmetry unless such an order lowers it. All this is at 0 K, for perfectly ordered crystals, without zero-point energy, spin–orbit coupling, a Hubbard U or long-range dispersion forces."}, "values": {"volume_Å3_per_atom": 20.02, "density_g_per_cm3": 5.18, "formation_energy_eV_per_atom": -1.149, "band_gap_eV": 1.34, "least_direct_gap_eV": 1.34, "magnetic_order": "antiferromagnetic", "net_spin_moment_μB_per_formula_unit": 0.0, "largest_atomic_spin_moment_μB": 4.23}, "structure": {"cell": {"a": 6.695, "b": 7.363, "c": 8.918, "alpha": 83.45, "beta": 74.37, "gamma": 89.63}, "sites": [["La", "2i", 0.2211, 0.4261, 0.6708], ["La", "2i", 0.4395, 0.0895, 0.2525], ["Cu", "2i", 0.0604, 0.8375, 0.5472], ["Cu", "2i", 0.1655, 0.4049, 0.0721], ["Cu", "2i", 0.2776, 0.7112, 0.1481], ["Mn", "1a", 0, 0, 0], ["S", "2i", 0.031, 0.9138, 0.2812], ["S", "2i", 0.1771, 0.4045, 0.3318], ["S", "2i", 0.1826, 0.6939, 0.915], ["S", "2i", 0.3708, 0.205, 0.9241], ["S", "2i", 0.413, 0.7698, 0.5004]], "relaxed_in": "revPBE", "starting_structure": "a measured one from the Crystallography Open Database", "before_relaxation": {"space_group": "P-1", "cell": {"a": 6.608, "b": 7.325, "c": 8.784, "alpha": 83.46, "beta": 74.4, "gamma": 90}, "sites": [["La", "2i", 0.2226, 0.4264, 0.6741], ["La", "2i", 0.4391, 0.0902, 0.2543], ["Cu", "2i", 0.0617, 0.8378, 0.5549], ["Cu", "2i", 0.1653, 0.4006, 0.0739], ["Cu", "2i", 0.2822, 0.6996, 0.1607], ["Mn", "1a", 0, 0, 0], ["S", "2i", 0.028, 0.9134, 0.2838], ["S", "2i", 0.182, 0.4085, 0.3344], ["S", "2i", 0.1878, 0.6903, 0.9166], ["S", "2i", 0.3669, 0.199, 0.9267], ["S", "2i", 0.4161, 0.7692, 0.4976]]}}, "measured": ["Measured at an unlisted temperature: a = 6.608 Å, b = 7.325 Å, c = 8.784 Å, α = 83.46°, β = 74.40° and γ = 90.00° (Ijjaali et al., Journal of Solid State Chemistry 172, 127, 2003; COD 1531571). The relaxed volume is 3.4% larger. In the measured cell, the relaxed fractional coordinates put every atom within 0.15 Å of its measured place."], "notes_on_the_results": {"notes": ["Relaxed La₄Cu₆MnS₁₀: space group P-1, 21 atoms in the primitive cell, 20.02 Å³ per atom, 5.18 g/cm³", "Neighbours: La1 has 7 S at 2.91 to 3.14 Å and 4 Cu at 3.30 to 3.48 Å [1 more S at 3.95 Å]. La2 has 7 S at 2.91 to 3.11 Å and 4 Cu at 3.31 to 3.48 Å. Cu1 has 4 S at 2.34 to 2.49 Å, 1 Cu at 2.64 Å and 3 La (1 at 3.37, 1 at 3.41 and 1 at 3.48 Å) [CuS₄ tetrahedron, angles 101 to 116°]. Cu2 has 4 S at 2.29 to 2.41 Å, 1 Cu at 2.60 Å, 3 La (1 at 3.30, 1 at 3.47 and 1 at 3.48 Å) and 1 Mn at 3.38 Å [CuS₄ tetrahedron, angles 100 to 118°; 1 more Cu at 3.10 Å]. Cu3 has 4 S at 2.33 to 2.61 Å, 1 Cu at 2.60 Å, 1 Mn at 3.22 Å and 2 La at 3.31 and 3.40 Å [CuS₄ tetrahedron, uneven bonds, angles 102 to 119°]. Mn has 6 S (2 at 2.58, 2 at 2.65 and 2 at 2.79 Å) [MnS₆ octahedron, angles 86 to 94°]. S1 has 3 Cu (1 at 2.38, 1 at 2.43 and 1 at 2.49 Å), 1 Mn at 2.58 Å and 2 La at 2.95 and 2.97 Å. S2 has 3 Cu (1 at 2.34, 1 at 2.35 and 1 at 2.61 Å) and 3 La (2 at 2.94 and 1 at 3.14 Å). S3 has 3 Cu (1 at 2.35, 1 at 2.40 and 1 at 2.41 Å), 1 Mn at 2.65 Å and 2 La at 2.94 and 3.06 Å. S4 has 2 Cu at 2.29 and 2.33 Å (113° apart), 1 Mn at 2.79 Å and 3 La (1 at 2.91, 1 at 3.02 and 1 at 3.11 Å). S5 has 1 Cu at 2.34 Å and 4 La at 2.91 to 3.01 Å. The shortest La–Mn distance is 3.92 Å.", "Formation energy: −1.149 eV per atom, from double hcp La (space group P6_3/mmc), fcc Cu (space group Fm-3m), α-Mn (space group I-43m, taken as ferrimagnetic, unlike the real metal) and orthorhombic S₈ (space group Fddd).", "Magnetism: antiferromagnetic, with no net moment. Spins are opposed in all of the Mn–Mn pairs at 6.69 Å and in none at 7.36 Å. The spins form alternating (101) layers, 6.0 Å apart. The moments within atomic spheres, whose radii are about 0.4 of each atom's shortest bond and so grow with it, are Mn ±4.23 μB. With these spins parallel, the net moment is 5.00 μB per formula unit, which counts the spin outside the spheres too.", "This is the lowest state found from eight collinear starts. On the structure relaxed from parallel spins, rougher runs with fewer k-points give the states these energies in meV per Mn, by the share of Mn–Mn pairs that are opposed: this order (all at 6.69 Å, none at 7.36 Å and all at 8.92 Å), −5.9; none at 6.69 Å, all at 7.36 Å and all at 8.92 Å, −5.5; all at 6.69 Å, all at 7.36 Å and all at 8.92 Å, −5.3; none at 6.69 Å, all at 7.36 Å and none at 8.92 Å, −4.8; parallel, 0. With the full k-points, and relaxed only where that promised a gain, this state lies 4.6 meV per Mn below parallel spins. Relaxing this order promised next to no gain, so its structure is the one to which the parallel start relaxed. The list leaves out further states, from −4.3 up.", "Band gap (revPBE): 1.34 eV, direct. That is in the zone of the magnetic cell, which is twice as large as the crystal's primitive cell and folds its bands."]}, "run_times": {"this_calculation": ["The learned potential PET-OMat, first guess at the structure, which DFT may not use (21 atoms): 13 s on 4 vCPUs (AMD EPYC).", "revPBE single point, 7 runs (21 atoms, spin-polarised): from 15 s (16 k-points, light settings) to 52 s (30 k-points) on 4 vCPUs, summing to 3.4 min.", "revPBE single point, 9 runs (spin-polarised): from 9 s (42 atoms, 9 k-points, light settings) to 32 s (42 atoms, 8 k-points, light settings) on 16 vCPUs, summing to 2.8 min.", "revPBE relaxation (21 atoms, 30 k-points, spin-polarised, 7 steps): 19 s on 16 vCPUs (AMD EPYC).", "revPBE single point (42 atoms, 60 k-points, spin-polarised): 5.2 min on 32 vCPUs (AMD EPYC).", "revPBE single point with band energies, 2 runs (42 atoms, 48 k-points, spin-polarised): 47 s (bands at 7 k-points) and 1.7 min (bands at 82 k-points) on 16 vCPUs (AMD EPYC).", "Together these used 4.5 vCPU-hours."]}}